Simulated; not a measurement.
{"formula": "CsSnIF2", "space_group": "Pm", "property": "band gap", "method": {"name": "HSE06, without phonons or spin–orbit coupling, but for the values that name the coupling", "program": "dft", "known_error": "In our tests on 31 oxides and halides of Zn, Cd, Ga, In, Ge, Sn or Sb, HSE06's gap was nearly always narrower than the measured one, by 0.55 eV on average."}, "notes": ["The change that spin–orbit coupling makes to the gap is from HSE06 made self-consistent with it.", "Coordinates of k are in the reciprocal axes of the conventional cell."], "structure": {"cell": {"a": 5.439, "b": 4.541, "c": 6.568, "beta": 99.76}, "sites": [["Cs", "1a", 0, 0, 0], ["Sn", "1b", 0.4153, 0.5, 0.6688], ["I", "1b", 0.5501, 0.5, 0.2482], ["F", "1a", 0.4745, 0, 0.7144], ["F", "1b", 0.7855, 0.5, 0.7736]], "relaxed_in": "r²SCAN+rVV10", "starting_structure": "a calculated one from the Alexandria database"}, "values": {"band_gap_eV": 3.61, "gap_type": "direct", "valence_top_at": "zone-boundary point k = (0.5, 0.5, −0.5)", "conduction_bottom_at": "zone-boundary point k = (0.5, 0.5, −0.5)", "least_direct_gap_eV": 3.61, "band_gap_with_spin_orbit_eV": 3.54, "gap_type_with_spin_orbit": "indirect, but nearly direct", "least_direct_gap_with_spin_orbit_eV": 3.55}, "ground_state": {"method": "r²SCAN+rVV10", "program": "dft", "energy_above_hull_meV_per_atom": 85, "band_gap_eV": 3.13, "band_gap_with_spin_orbit_eV": 3.06, "magnetic_order": "none"}, "run_times": {"this_property": ["HSE06 single point with band energies, 2 runs (5 atoms): 9 s (24 k-points, bands at 2 k-points) and 17 s (36 k-points, bands at 9 k-points) on 16 vCPUs (Intel Xeon).", "HSE06+SOC single point with band energies (5 atoms, 24 k-points, bands at 2 k-points): 55 s on 16 vCPUs (Intel Xeon).", "Together these used 22 vCPU-minutes."]}}